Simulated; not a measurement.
{"formula": "RbTl2PbBr5", "space_group": "Immm", "property": "orbital make-up of the electronic states", "method": {"name": "r²SCAN+rVV10, with Löwdin's projections of the states", "program": "our DFT code", "known_error": "In our tests on 61 crystals, our DFT code and VASP agreed within 0.05 eV on a centre and 1 point on a share nine times in ten, but another choice of orbitals often changes a share by 10 to 60% of itself, and typically moves a centre by 0.1 eV, or by 0.3 for an early metal's d and 0.7 for a metal's p."}, "notes": ["Our DFT code projects the states on free atoms' orbitals, made orthogonal by Löwdin's method, and our own script averages over energy, so counts and shares are approximate.", "A shell's centre is the mean energy of the middle 80% of its filled states, over all its element's atoms, and its marks are the means around their 10% and 90% points. Its count includes its share of the bonds, so a formally empty shell has one too.", "Energies are from the valence-band top, and states are counted down to −17 eV. A shell may have gaps between its marks, so its centre is a mean and needn't be a level. Weight in a distant band can pull a mark far out, and the centre too.", "The shares of the highest filled and the lowest empty state are means over any states that are degenerate with them. Those within 0.3 eV can differ, since a flatter band nearby can outweigh that state.", "The rest of the states lies in shells that aren't named, such as most elements' outer s, or in no orbital, as between the atoms. Most metals' empty p shells aren't projected on, so their neighbours' counts and shares take in part of that weight.", "These states are calculated without spin–orbit coupling, which would split Br 4p, Pb 6p, Rb 4p and Tl 6p.", "The remaining notes are on the crystal's structure and ground state.", "Without spin–orbit coupling, the gap in r²SCAN+rVV10 of a halide of Tl or Pb is typically about 10% too narrow.", "With spin–orbit coupling a gap in r²SCAN+rVV10 is usually too narrow, so it needn't be nearer the real one than the gap without."], "structure": {"cell": {"a": 5.682, "b": 7.863, "c": 16.048}, "sites": [["Rb", "2a", 0, 0, 0], ["Tl", "4j", 0.5, 0, 0.2929], ["Pb", "2c", 0.5, 0.5, 0], ["Br", "2d", 0.5, 0, 0.5], ["Br", "8l", 0, 0.2567, 0.3631]], "relaxed_in": "r²SCAN+rVV10", "starting_structure": "a calculated one from the Alexandria database"}, "values": {"filled_shells": {"Rb 4p": {"electrons_per_atom": 6.0, "centre_eV": -11.0, "lower_mark_eV": -11.0, "upper_mark_eV": -11.0}, "Tl 6s": {"electrons_per_atom": 2.0, "centre_eV": -4.15, "lower_mark_eV": -5.1, "upper_mark_eV": -1.1}, "Tl 6p": {"electrons_per_atom": 0.8, "centre_eV": null, "lower_mark_eV": null, "upper_mark_eV": -1.5}, "Pb 6s": {"electrons_per_atom": 1.9, "centre_eV": -6.66, "lower_mark_eV": -9.0, "upper_mark_eV": -0.6}, "Pb 6p": {"electrons_per_atom": 1.5, "centre_eV": null, "lower_mark_eV": null, "upper_mark_eV": -1.9}, "Br 4p": {"electrons_per_atom": 5.5, "centre_eV": -2.04, "lower_mark_eV": -3.8, "upper_mark_eV": -1.1}}, "shares_within_0.3_eV_of_the_valence_band_top_percent": {"Br 4p": 66, "Pb 6s": 22, "Tl 6s": 6, "Tl 6p": 3, "Pb 6p": 1, "the rest": 1}, "shares_within_0.3_eV_of_the_conduction_band_bottom_percent": {"Pb 6p": 56, "Tl 6p": 22, "Br 4p": 7, "the rest": 15}, "shares_of_the_highest_filled_state_percent": {"Br 4p": 65, "Pb 6s": 22, "Tl 6s": 10, "Tl 6p": 2, "the rest": 1}, "shares_of_the_lowest_empty_state_percent": {"Pb 6p": 55, "Tl 6p": 25, "Br 4p": 5, "the rest": 15}}, "ground_state": {"method": "r²SCAN+rVV10", "program": "our DFT code", "energy_above_hull_meV_per_atom": 103, "magnetic_order": "none"}, "notes_on_the_results": {"notes": ["Part of Tl 6p lies far down, among the s bands, which pull its lower mark down to −14.3 eV, and can pull its centre too, which comes out at −4.30 eV, so neither is given as a value.", "Part of Pb 6p lies far down, among the s bands, which pull its lower mark down to −14.5 eV, and can pull its centre too, which comes out at −4.73 eV, so neither is given as a value.", "The highest energy at which Rb 4p holds most of the states is −10.94 eV, and the next band begins 0.30 eV above that."]}, "run_times": {"this_property": ["Our DFT code, r²SCAN+rVV10 single point with density of states (9 atoms, 5×5×5 k-mesh, 11×11×11 k-mesh for the density of states): 1.8 min on 16 vCPUs (Intel Xeon)."]}}